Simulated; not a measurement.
{"formula": "BaZnO2", "space_group": "R-3m", "property": "elastic stiffness", "method": {"name": "r²SCAN, from the stresses under strains of about 1% with the atoms relaxed, at 0 K", "program": "dft", "known_error": "In our tests of r²SCAN on semiconductors and insulators without moments, the bulk modulus was typically 6% from the measured one (167 crystals), and the shear modulus 4%, mostly too high (57)."}, "notes": ["The constants are the independent ones, in Voigt's notation, with x along a and y in the plane of a and b.", "The first three moduli are a polycrystal's, as Hill's means of Reuss's and Voigt's bounds, and they give the sound speeds and the Debye temperature. The hydrostatic bulk modulus is a single crystal's, in the limit of zero pressure. The minimum conductivity is Cahill's estimate of what vibrations alone would carry in the same solid fully disordered, at high temperature, and isn't the crystal's.", "An elastically stable crystal can still have unstable vibrations.", "The remaining notes are on the crystal's structure and ground state.", "The gap in r²SCAN is typically 20 to 30% too narrow, by our tests."], "caution": "Some of these results are doubtful; see the notes after them.", "structure": {"cell": {"a": 4.107, "c": 18.247}, "sites": [["Ba", "3a", 0, 0, 0], ["Zn", "3b", 0, 0, 0.5], ["O", "6c", 0, 0, 0.4045]], "relaxed_in": "r²SCAN", "starting_structure": "a calculated one from the Alexandria database"}, "values": {"bulk_modulus_GPa": 54.0, "shear_modulus_GPa": 12.4, "young_modulus_GPa": 34.5, "poisson_ratio": 0.39, "elastically_stable": true, "elastic_constants_GPa": {"C11": 68.4, "C12": 32.3, "C13": 45.7, "C33": 138, "C44": 5.7, "C14": -3.6}, "density_g_per_cm3": 4.39, "hydrostatic_bulk_modulus_GPa": 50.1, "bulk_modulus_bounds_GPa": [50.1, 58.0], "shear_modulus_bounds_GPa": [8.8, 15.9], "universal_anisotropy_index": 4.2, "bulk_over_shear_modulus": 4.37, "young_moduli_along_x_y_z_GPa": [43.6, 43.6, 96.1], "linear_compressibilities_along_x_y_z_per_TPa": [9.49, 9.49, 0.96], "longitudinal_sound_speed_km_per_s": 4.01, "transverse_sound_speed_km_per_s": 1.68, "mean_sound_speed_km_per_s": 1.9, "debye_temperature_K": 201, "minimum_lattice_thermal_conductivity_W_per_m_K": 0.52}, "ground_state": {"method": "r²SCAN", "program": "dft", "energy_above_hull_meV_per_atom": 155, "magnetic_order": "none"}, "notes_on_the_results": {"notes": ["The crystal is so anisotropic that its polycrystal's shear modulus, and what follows from that, is only a rough guide.", "The remaining notes are on the crystal's structure and ground state.", "The crystal lies 155 meV per atom above another structure of this formula, a measured one (COD 1540010) in space group P3_121."]}, "run_times": {"this_property": ["r²SCAN relaxation in a fixed cell for the elastic constants, 5 runs (4 atoms, 196 k-points): from 9 s (2 steps) to 15 s (3 steps) on 4 vCPUs (Intel Xeon), summing to 65 s."]}}